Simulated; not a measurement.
{"series": "The La–Mg system: Hall coefficients", "what_changes": "the structure, and the share of Mg where the formulas differ", "about": "These values are gathered from the members' own records, and the series may have further members that aren't given here. A pair of members is compared in the methods that have both. The methods disagree on it if two put it in opposite orders, each by more than any stated margin, and it's otherwise too close to tell if one is within that margin. Signs are counted likewise. A percentage is null where the mean size is within the margin. Agreement between methods doesn't show that they're right.", "quantities": [{"quantity": "the mean weak-field Hall coefficient at 295 K, for equal mean free paths, in 1e-10 m³/C", "methods_and_checks": ["Plane-wave PAW DFT, on perfect crystals at zero pressure, some of which may really be disordered, or stable only at another pressure or temperature. The main method is r²SCAN. Every method takes the main one's 0 K lattice. The transport is semiclassical, and the scattering isn't calculated: all states are assumed to have equal paths. The mean is a third of the Hall tensor's trace, and is negative for electrons. Our Hall coefficients missed their lab check, which was fixed beforehand for equal paths. In 15 nonmagnetic compounds at room temperature, two of them silicides and none an aluminide, the main method's differed from the measured ones by a median 59%, with one sign wrong, and 5 of 14 elements' signs were wrong too. For equal times the compounds' differed by 57%, with no sign wrong. With the phonons' own scattering they differed by 39%, with no sign wrong, in the 14 that gave a value. Most of the measurements are of films or were read off figures, and three doubtful ones were left out. Other studies of three of our worst misses, which we looked for only afterwards, differ from those used by up to tenfold and lie nearer to ours, so these figures may overstate our errors up to twofold."], "members": [{"member": "LaMg (Pm-3m)", "r²SCAN": -0.903, "PBEsol": -0.859, "LAK": -0.849, "HSE06": -0.772, "r²SCAN with spin–orbit coupling": -1.18}, {"member": "LaMg3 (Fm-3m)", "r²SCAN": -2.01, "PBEsol": -1.95, "LAK": -2.09, "HSE06": -2.02, "r²SCAN with spin–orbit coupling": -2.02}], "agreement": {"margin": 0.05, "all methods": {"on_each_member's_sign": {"agree": 2, "disagree": 0}, "on_each_pair's_order": {"agree": 1, "disagree": 0}}, "PBEsol against r²SCAN": {"on_each_member's_sign": {"agree": 2, "disagree": 0}, "on_each_pair's_order": {"agree": 1, "disagree": 0}, "mean_difference": 0.052, "mean_absolute_difference_as_percent_of_the_mean_size": 3.6, "mean_absolute_difference_in_changes_between_members_as_percent_of_their_mean_size": 1.4}, "LAK against r²SCAN": {"on_each_member's_sign": {"agree": 2, "disagree": 0}, "on_each_pair's_order": {"agree": 1, "disagree": 0}, "mean_difference": -0.013, "mean_absolute_difference_as_percent_of_the_mean_size": 4.6, "mean_absolute_difference_in_changes_between_members_as_percent_of_their_mean_size": 12.1}, "HSE06 against r²SCAN": {"on_each_member's_sign": {"agree": 2, "disagree": 0}, "on_each_pair's_order": {"agree": 1, "disagree": 0}, "mean_difference": 0.0605, "mean_absolute_difference_as_percent_of_the_mean_size": 4.8, "mean_absolute_difference_in_changes_between_members_as_percent_of_their_mean_size": 12.7}, "r²SCAN with spin–orbit coupling against r²SCAN": {"on_each_member's_sign": {"agree": 2, "disagree": 0}, "on_each_pair's_order": {"agree": 1, "disagree": 0}, "mean_difference": -0.144, "mean_absolute_difference_as_percent_of_the_mean_size": 9.9, "mean_absolute_difference_in_changes_between_members_as_percent_of_their_mean_size": 24.1}}}, {"quantity": "the mean weak-field Hall coefficient at 295 K, for equal relaxation times, in 1e-10 m³/C", "methods_and_checks": ["Plane-wave PAW DFT, on perfect crystals at zero pressure, some of which may really be disordered, or stable only at another pressure or temperature. The main method is r²SCAN. Every method takes the main one's 0 K lattice. The transport is semiclassical, and the scattering isn't calculated: all states are assumed to have equal times. The mean is a third of the Hall tensor's trace, and is negative for electrons. Our Hall coefficients missed their lab check, which was fixed beforehand for equal paths. In 15 nonmagnetic compounds at room temperature, two of them silicides and none an aluminide, the main method's differed from the measured ones by a median 59%, with one sign wrong, and 5 of 14 elements' signs were wrong too. For equal times the compounds' differed by 57%, with no sign wrong. With the phonons' own scattering they differed by 39%, with no sign wrong, in the 14 that gave a value. Most of the measurements are of films or were read off figures, and three doubtful ones were left out. Other studies of three of our worst misses, which we looked for only afterwards, differ from those used by up to tenfold and lie nearer to ours, so these figures may overstate our errors up to twofold."], "members": [{"member": "LaMg (Pm-3m)", "r²SCAN": -1.38, "PBEsol": -1.51, "LAK": -0.689, "HSE06": -1.25, "r²SCAN with spin–orbit coupling": -1.84}, {"member": "LaMg3 (Fm-3m)", "r²SCAN": -2.99, "PBEsol": -3.08, "LAK": -2.93, "HSE06": -2.87, "r²SCAN with spin–orbit coupling": -3.0}], "agreement": {"margin": 0.05, "all methods": {"on_each_member's_sign": {"agree": 2, "disagree": 0}, "on_each_pair's_order": {"agree": 1, "disagree": 0}}, "PBEsol against r²SCAN": {"on_each_member's_sign": {"agree": 2, "disagree": 0}, "on_each_pair's_order": {"agree": 1, "disagree": 0}, "mean_difference": -0.11, "mean_absolute_difference_as_percent_of_the_mean_size": 5.0, "mean_absolute_difference_in_changes_between_members_as_percent_of_their_mean_size": 2.5}, "LAK against r²SCAN": {"on_each_member's_sign": {"agree": 2, "disagree": 0}, "on_each_pair's_order": {"agree": 1, "disagree": 0}, "mean_difference": 0.376, "mean_absolute_difference_as_percent_of_the_mean_size": 17.2, "mean_absolute_difference_in_changes_between_members_as_percent_of_their_mean_size": 39.2}, "HSE06 against r²SCAN": {"on_each_member's_sign": {"agree": 2, "disagree": 0}, "on_each_pair's_order": {"agree": 1, "disagree": 0}, "mean_difference": 0.125, "mean_absolute_difference_as_percent_of_the_mean_size": 5.7, "mean_absolute_difference_in_changes_between_members_as_percent_of_their_mean_size": 0.6}, "r²SCAN with spin–orbit coupling against r²SCAN": {"on_each_member's_sign": {"agree": 2, "disagree": 0}, "on_each_pair's_order": {"agree": 1, "disagree": 0}, "mean_difference": -0.235, "mean_absolute_difference_as_percent_of_the_mean_size": 10.8, "mean_absolute_difference_in_changes_between_members_as_percent_of_their_mean_size": 28.0}}}, {"quantity": "the mean weak-field Hall coefficient at 295 K, for the phonons' own scattering, in 1e-10 m³/C", "methods_and_checks": ["Plane-wave PAW DFT, on perfect crystals at zero pressure, some of which may really be disordered, or stable only at another pressure or temperature. The main method is r²SCAN. The linearised Boltzmann equation was solved at 295 K, at each functional's own 0 K lattice and without spin–orbit coupling, with harmonic phonons and their couplings from density-functional perturbation theory. It leaves out thermal expansion, anharmonicity, defects and all other scattering. The mean is a third of the Hall tensor's trace, and is negative for electrons. Our Hall coefficients missed their lab check, which was fixed beforehand for equal paths. In 15 nonmagnetic compounds at room temperature, two of them silicides and none an aluminide, the main method's differed from the measured ones by a median 59%, with one sign wrong, and 5 of 14 elements' signs were wrong too. For equal times the compounds' differed by 57%, with no sign wrong. With the phonons' own scattering they differed by 39%, with no sign wrong, in the 14 that gave a value. Most of the measurements are of films or were read off figures, and three doubtful ones were left out. Other studies of three of our worst misses, which we looked for only afterwards, differ from those used by up to tenfold and lie nearer to ours, so these figures may overstate our errors up to twofold."], "members": [{"member": "LaMg (Pm-3m)", "note": "In r²SCAN the program warned that its phonons hadn't converged with their meshes.", "r²SCAN": -1.7, "PBEsol": -1.05, "RPBE": -1.79}, {"member": "LaMg3 (Fm-3m)", "r²SCAN": -3.84, "PBEsol": -3.82, "RPBE": -4.32}], "agreement": {"margin": 0.05, "all methods": {"on_each_member's_sign": {"agree": 2, "disagree": 0}, "on_each_pair's_order": {"agree": 1, "disagree": 0}}, "PBEsol against r²SCAN": {"on_each_member's_sign": {"agree": 2, "disagree": 0}, "on_each_pair's_order": {"agree": 1, "disagree": 0}, "mean_difference": 0.335, "mean_absolute_difference_as_percent_of_the_mean_size": 12.1, "mean_absolute_difference_in_changes_between_members_as_percent_of_their_mean_size": 29.4}, "RPBE against r²SCAN": {"on_each_member's_sign": {"agree": 2, "disagree": 0}, "on_each_pair's_order": {"agree": 1, "disagree": 0}, "mean_difference": -0.285, "mean_absolute_difference_as_percent_of_the_mean_size": 10.3, "mean_absolute_difference_in_changes_between_members_as_percent_of_their_mean_size": 18.2}}}, {"quantity": "the transverse magnetoresistance at 295 K, in 10 T and for a path of 10 nm, in %", "methods_and_checks": ["Plane-wave PAW DFT, on perfect crystals at zero pressure, some of which may really be disordered, or stable only at another pressure or temperature. The main method is r²SCAN. Every method takes the main one's 0 K lattice. The transport is semiclassical, and the scattering isn't calculated: all states are assumed to have equal paths. It's a mean over three axes at right angles, and has no lab check."], "members": [{"member": "LaMg (Pm-3m)", "r²SCAN": 0.47, "PBEsol": 0.56, "LAK": 0.38, "HSE06": 0.4, "r²SCAN with spin–orbit coupling": 0.43}, {"member": "LaMg3 (Fm-3m)", "r²SCAN": 0.45, "PBEsol": 0.5, "LAK": 0.41, "HSE06": 0.44, "r²SCAN with spin–orbit coupling": 0.45}], "agreement": {"margin": 0.01, "all methods": {"on_each_member's_sign": {"agree": 2, "disagree": 0}, "on_each_pair's_order": {"agree": 0, "disagree": 1}}, "PBEsol against r²SCAN": {"on_each_member's_sign": {"agree": 2, "disagree": 0}, "on_each_pair's_order": {"agree": 1, "disagree": 0}, "mean_difference": 0.07, "mean_absolute_difference_as_percent_of_the_mean_size": 15.2, "mean_absolute_difference_in_changes_between_members_as_percent_of_their_mean_size": 200.0}, "LAK against r²SCAN": {"on_each_member's_sign": {"agree": 2, "disagree": 0}, "on_each_pair's_order": {"agree": 0, "disagree": 1}, "mean_difference": -0.065, "mean_absolute_difference_as_percent_of_the_mean_size": 14.1, "mean_absolute_difference_in_changes_between_members_as_percent_of_their_mean_size": 250.0}, "HSE06 against r²SCAN": {"on_each_member's_sign": {"agree": 2, "disagree": 0}, "on_each_pair's_order": {"agree": 0, "disagree": 1}, "mean_difference": -0.04, "mean_absolute_difference_as_percent_of_the_mean_size": 8.7, "mean_absolute_difference_in_changes_between_members_as_percent_of_their_mean_size": 300.0}, "r²SCAN with spin–orbit coupling against r²SCAN": {"on_each_member's_sign": {"agree": 2, "disagree": 0}, "on_each_pair's_order": {"agree": 0, "disagree": 1}, "mean_difference": -0.02, "mean_absolute_difference_as_percent_of_the_mean_size": 4.3, "mean_absolute_difference_in_changes_between_members_as_percent_of_their_mean_size": 200.0}}}]}